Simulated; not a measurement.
{"material": "amorphous SiO₂/largely crystalline HfO₂ with an oxide layer of 75% Mo and 25% Ge", "family": "dipole layers between amorphous silica and largely crystalline hafnia", "design": {"dopant": "Ge", "codopant": "Mo", "share": 75}, "added_cations_1e14_per_cm2": {"Ge": 1.81, "Mo": 5.44}, "method": "Learned potentials made this structure. NEP89 quenched the two films, and PET-MAD relaxed them, and then, with every mass set to 25 u, melted the middle of the stack at 5000 K, held it at 3200 K for 4.5 ps, cooled it to 1400 K in 9 ps and then to 100 K, and relaxed it. r²SCAN at 500 eV (PAW, Γ point, dipole correction) then relaxed it for up to 12 steps, towards 0.12 eV/Å. Atoms tagged 0 stayed where the potentials put them, and those tagged 2 moved as one body. The undoped stacks' and crystalline oxides' values were calculated beforehand in the DFT code, with the same PAW files. A threshold shift is the vacuum step of a blank, which is the same stack with a layer of HfO₂, less this stack's.", "check_against_measurements": "This method missed its check: for six elements, differences between mean shifts were 0.32 V off, where 0.25 was allowed and predicting no change gives 0.44. That supports a large change's direction, and not its size. The other quantities are unchecked. No measured shift was compared for Ge. No measured shift was compared for Mo.", "limits": "There is no silicon channel, gate metal or fixed charge, and the layer was put at the interface by hand. The potentials have no explicit long-range electrostatics. PET-MAD's energies favour large dipoles more than r²SCAN's do, so it probably exaggerates differences between layers. The slab's free faces can set its gap. The melt's height is fixed by an assumed volume for each oxide, which the added thickness mostly repeats.", "note": "This is one small glass. Its step scatters from glass to glass by 0.6 to 1.2 V, depending on the layer, so only the mean of many is a prediction. A state's shares are as the DFT code divides it among the atoms, and another division would give other shares.", "zero_of_the_shifts": "The blank only adds HfO₂ to HfO₂, which should shift nothing, yet its vacuum step lies 0.26 ± 0.05 V from that of the stack with no layer, for an unknown cause. So the zero of these shifts is unsure by about that much, and those from the blank were mostly more negative than the measured ones. This layer's mean shift is negative from the blank and positive from the stack with no layer, so the calculation doesn't show which way it moves a threshold.", "threshold_shift_of_all_cells_V": {"mean": -0.179, "standard_error": 0.084, "cells": 123, "mean_from_the_stack_with_no_layer": 0.086}, "r2SCAN": {"vacuum_step_hafnia_less_silica_eV": -0.433, "slab_gap_eV": 2.432, "highest_filled_state_shares": {"O": 0.96, "Si": 0.0, "Hf": 0.04, "Ge": 0.0, "Mo": 0.0}, "lowest_empty_state_shares": {"O": 0.35, "Si": 0.0, "Hf": 0.03, "Ge": 0.0, "Mo": 0.61}, "threshold_shift_V": -0.364, "largest_force_left_eV_per_angstrom": 0.106, "dopants": {"Ge": {"effective_coordination_number": 4.48, "oxygen_bond_angstrom": 1.811, "share_of_its_oxygens_on_Si": 0.44, "share_of_its_oxygens_on_Hf": 0.56}, "Mo": {"effective_coordination_number": 3.82, "oxygen_bond_angstrom": 1.769, "share_of_its_oxygens_on_Si": 0.17, "share_of_its_oxygens_on_Hf": 0.43}}, "Si_O_Si_bridges": 44, "oxygens_on_one_Si": 8, "O_O_bonds": 0}, "structure_from_the_learned_potentials": {"cell_angstrom": [10.5, 10.5, 30.0], "elements": "O Si O O Si O O O Si O O O Si Si O O Si O O Si Si Si O O O O O O O Si Si O O Si O Si Si O Si O O O O O O O Si O O Si O Si O Si O Si O O O Si O O O Si O O Si Si O O O O O O Hf O O Hf O Hf O Hf O O Hf O O O O O O Hf O O Hf Hf O O Hf O Hf O O O O O O Hf Hf Hf O Hf O Hf Hf O Hf O O O O Hf O O O Hf Hf O O Hf O O O Hf O O Hf O O O Hf O O O O O O O O O O O O O Ge Mo O O Mo O O O Mo O O O Ge O Mo O O Mo O Mo", "tags": "111010011110011110000000011011011100110100001000111110100110100100001011222122221211212122112121111122112111112221121122112212211222121112221221111111111111111111111111111111", "positions_angstrom": [[8.547, 8.291, 12.501], [8.745, 9.802, 11.929], [6.04, 6.257, 8.765], [5.727, 4.44, 7.155], [2.363, 8.411, 11.104], [9.86, 3.636, 5.755], [4.069, 10.345, 7.494], [7.651, 7.629, 10.163], [0.744, 0.396, 11.433], [7.081, 4.049, 9.595], [7.013, 5.957, 11.96], [3.89, 1.062, 5.151], [5.192, 7.603, 5.939], [5.619, 2.457, 10.794], [9.613, 6.293, 11.318], [3.312, 5.613, 8.691], [1.82, 6.147, 9.02], [2.062, 2.992, 5.504], [9.553, 6.292, 5.913], [6.739, 4.906, 8.312], [4.602, 10.347, 5.948], [10.162, 10.208, 6.381], [0.714, 2.523, 7.691], [4.682, 3.587, 5.067], [3.867, 2.398, 7.41], [10.231, 0.709, 17.577], [2.121, 0.979, 12.075], [0.279, 1.008, 5.584], [8.841, 2.191, 8.932], [8.449, 8.642, 9.204], [3.622, 2.554, 5.79], [2.153, 7.604, 9.7], [5.02, 3.981, 11.094], [8.185, 7.002, 11.559], [6.201, 0.14, 6.116], [4.479, 6.776, 8.783], [3.386, 6.924, 13.566], [0.462, 1.356, 10.161], [4.22, 1.172, 8.436], [3.148, 0.941, 9.633], [7.399, 4.626, 5.179], [4.439, 8.884, 5.241], [8.222, 4.952, 7.626], [5.248, 6.187, 5.145], [5.494, 1.784, 9.272], [1.017, 6.368, 7.621], [5.783, 4.693, 5.562], [9.318, 7.638, 8.249], [2.642, 5.935, 14.656], [10.463, 4.932, 11.226], [3.62, 9.46, 11.235], [3.444, 0.59, 11.203], [8.962, 9.737, 10.315], [8.778, 4.847, 6.08], [4.72, 1.438, 11.715], [7.301, 9.563, 6.619], [8.658, 9.953, 5.84], [1.065, 5.153, 10.056], [3.911, 8.158, 14.474], [10.303, 7.266, 7.005], [7.201, 2.272, 11.18], [10.142, 0.188, 7.935], [4.367, 7.405, 7.31], [8.21, 3.026, 10.155], [7.586, 9.566, 8.221], [0.325, 8.695, 6.351], [10.347, 1.604, 8.702], [0.586, 2.57, 6.076], [9.435, 3.744, 10.878], [6.732, 8.081, 6.216], [1.047, 9.346, 11.066], [4.56, 6.99, 10.458], [8.722, 9.435, 22.918], [5.223, 6.712, 23.118], [1.724, 8.187, 24.504], [0.067, 8.039, 21.336], [3.465, 1.791, 24.927], [10.47, 0.35, 23.397], [5.216, 4.183, 22.921], [10.47, 5.599, 23.404], [4.119, 3.407, 15.496], [5.225, 8.186, 24.508], [3.483, 5.351, 21.188], [1.514, 5.511, 19.482], [6.971, 0.348, 23.405], [1.478, 7.865, 19.31], [6.969, 1.788, 24.932], [6.905, 2.774, 21.073], [10.473, 9.482, 24.871], [1.721, 6.712, 23.116], [3.536, 2.837, 20.892], [8.691, 3.766, 20.858], [1.719, 1.463, 23.112], [7.024, 8.025, 21.041], [8.717, 2.935, 24.508], [1.778, 9.257, 20.81], [9.022, 7.25, 19.53], [10.282, 5.353, 21.21], [6.921, 1.255, 19.639], [1.967, 9.592, 16.018], [1.717, 2.934, 24.505], [6.976, 9.482, 24.881], [1.656, 2.664, 19.251], [0.003, 2.835, 21.126], [3.472, 7.042, 24.927], [1.149, 3.745, 15.368], [3.474, 0.054, 21.301], [5.219, 3.983, 20.72], [0.154, 1.406, 19.587], [3.462, 6.688, 19.365], [10.469, 1.787, 24.928], [3.471, 5.599, 23.402], [8.722, 6.713, 23.117], [3.453, 1.387, 19.448], [1.743, 3.995, 20.792], [8.72, 1.465, 23.115], [5.228, 1.907, 16.802], [5.199, 5.352, 19.251], [3.475, 9.484, 24.879], [10.474, 7.04, 24.932], [5.154, 0.095, 19.39], [8.778, 9.006, 20.868], [5.228, 9.433, 22.922], [5.221, 1.461, 23.118], [6.994, 5.334, 21.226], [8.724, 8.186, 24.505], [6.97, 5.598, 23.406], [5.419, 2.57, 18.996], [8.536, 0.584, 15.356], [3.47, 0.349, 23.402], [6.96, 4.23, 24.882], [1.727, 9.434, 22.918], [7.016, 0.938, 17.471], [5.217, 2.936, 24.507], [7.006, 0.039, 21.285], [10.4, 0.062, 21.149], [5.215, 9.185, 20.799], [8.711, 4.185, 22.924], [6.974, 7.038, 24.933], [1.717, 4.183, 22.922], [6.921, 6.587, 19.583], [10.462, 4.23, 24.878], [3.466, 4.234, 24.879], [3.461, 8.04, 20.883], [8.919, 3.177, 13.904], [0.585, 4.52, 12.676], [5.884, 1.484, 14.789], [8.375, 10.074, 19.143], [7.208, 6.357, 17.26], [4.636, 10.276, 16.458], [9.32, 4.49, 16.331], [6.599, 3.614, 16.694], [8.167, 4.709, 19.034], [2.904, 5.054, 17.357], [0.216, 6.742, 20.042], [8.683, 10.429, 17.257], [8.762, 2.208, 19.412], [6.542, 9.271, 14.82], [7.09, 0.276, 14.335], [9.97, 0.261, 12.43], [5.325, 7.798, 19.273], [3.482, 7.723, 17.442], [2.759, 4.465, 15.769], [9.265, 5.869, 14.149], [8.845, 8.825, 16.794], [2.376, 7.428, 12.401], [5.342, 5.696, 11.462], [4.547, 5.989, 12.979], [7.835, 4.73, 17.24], [3.458, 1.769, 17.504], [1.815, 0.124, 19.341], [3.514, 8.95, 16.154], [7.434, 0.084, 12.525], [10.044, 4.373, 14.287]]}, "structure_after_r2SCAN": {"cell_angstrom": [10.5, 10.5, 30.0], "elements": "O Si O O Si O O O Si O O O Si Si O O Si O O Si Si Si O O O O O O O Si Si O O Si O Si Si O Si O O O O O O O Si O O Si O Si O Si O Si O O O Si O O O Si O O Si Si O O O O O O Hf O O Hf O Hf O Hf O O Hf O O O O O O Hf O O Hf Hf O O Hf O Hf O O O O O O Hf Hf Hf O Hf O Hf Hf O Hf O O O O Hf O O O Hf Hf O O Hf O O O Hf O O Hf O O O Hf O O O O O O O O O O O O O Ge Mo O O Mo O O O Mo O O O Ge O Mo O O Mo O Mo", "tags": "111010011110011110000000011011011100110100001000111110100110100100001011222122221211212122112121111122112111112221121122112212211222121112221221111111111111111111111111111111", "positions_angstrom": [[8.503, 8.315, 12.497], [8.681, 9.827, 11.923], [6.038, 6.258, 8.753], [5.727, 4.44, 7.155], [2.322, 8.419, 11.075], [9.86, 3.636, 5.755], [4.069, 10.345, 7.494], [7.596, 7.655, 10.158], [0.704, 0.4, 11.442], [7.076, 4.052, 9.591], [6.929, 6.002, 11.974], [3.89, 1.062, 5.151], [5.192, 7.603, 5.939], [5.608, 2.456, 10.784], [9.524, 6.311, 11.254], [3.302, 5.618, 8.694], [1.816, 6.17, 9.027], [2.062, 2.992, 5.504], [9.553, 6.292, 5.913], [6.739, 4.906, 8.312], [4.602, 10.347, 5.948], [10.162, 10.208, 6.381], [0.714, 2.523, 7.691], [4.682, 3.587, 5.067], [3.867, 2.398, 7.41], [9.799, 0.806, 17.487], [2.093, 0.977, 12.072], [0.279, 1.008, 5.584], [8.832, 2.177, 8.918], [8.439, 8.638, 9.208], [3.622, 2.554, 5.79], [2.156, 7.659, 9.639], [5.003, 3.978, 11.066], [8.117, 7.029, 11.566], [6.201, 0.14, 6.116], [4.479, 6.776, 8.783], [3.212, 6.84, 13.514], [0.457, 1.358, 10.16], [4.22, 1.172, 8.436], [3.143, 0.934, 9.627], [7.399, 4.626, 5.179], [4.439, 8.884, 5.241], [8.222, 4.952, 7.626], [5.248, 6.187, 5.145], [5.495, 1.781, 9.262], [1.017, 6.368, 7.621], [5.783, 4.693, 5.562], [9.318, 7.638, 8.249], [2.399, 5.863, 14.555], [10.413, 4.975, 11.234], [3.58, 9.457, 11.254], [3.417, 0.589, 11.202], [8.949, 9.737, 10.313], [8.778, 4.847, 6.08], [4.707, 1.429, 11.696], [7.301, 9.563, 6.619], [8.658, 9.953, 5.84], [1.069, 5.223, 10.113], [3.681, 8.095, 14.414], [10.303, 7.266, 7.005], [7.192, 2.284, 11.166], [10.142, 0.188, 7.935], [4.367, 7.405, 7.31], [8.207, 3.027, 10.138], [7.586, 9.566, 8.221], [0.325, 8.695, 6.351], [10.347, 1.604, 8.702], [0.586, 2.57, 6.076], [9.449, 3.756, 10.811], [6.732, 8.081, 6.216], [1.008, 9.353, 11.066], [4.545, 6.992, 10.45], [8.23, 9.47, 22.816], [4.731, 6.747, 23.016], [1.232, 8.221, 24.401], [-0.413, 8.049, 21.235], [2.973, 1.825, 24.825], [9.978, 0.385, 23.295], [4.724, 4.218, 22.819], [9.978, 5.634, 23.302], [3.665, 3.259, 15.346], [4.733, 8.22, 24.406], [2.981, 5.392, 21.076], [1.025, 5.53, 19.335], [6.479, 0.383, 23.302], [1.006, 7.899, 19.215], [6.477, 1.823, 24.83], [6.421, 2.805, 20.988], [9.981, 9.516, 24.768], [1.229, 6.746, 23.014], [3.05, 2.877, 20.803], [8.203, 3.801, 20.767], [1.227, 1.497, 23.009], [6.546, 8.054, 20.929], [8.225, 2.97, 24.406], [1.288, 9.285, 20.717], [8.541, 7.272, 19.413], [9.803, 5.386, 21.09], [6.441, 1.3, 19.555], [1.651, 9.582, 15.805], [1.225, 2.969, 24.403], [6.484, 9.516, 24.779], [1.185, 2.694, 19.154], [-0.473, 2.871, 21.034], [2.98, 7.077, 24.825], [0.709, 3.805, 15.393], [2.993, 0.095, 21.188], [4.736, 4.004, 20.627], [-0.326, 1.446, 19.514], [2.991, 6.724, 19.295], [9.977, 1.822, 24.826], [2.979, 5.634, 23.3], [8.23, 6.747, 23.014], [2.966, 1.415, 19.367], [1.256, 4.035, 20.682], [8.228, 1.5, 23.013], [4.774, 1.845, 16.688], [4.725, 5.386, 19.173], [2.983, 9.519, 24.777], [9.982, 7.074, 24.83], [4.687, 0.123, 19.282], [8.307, 9.018, 20.79], [4.736, 9.467, 22.82], [4.729, 1.496, 23.016], [6.53, 5.361, 21.114], [8.232, 8.22, 24.403], [6.478, 5.632, 23.304], [4.933, 2.595, 18.909], [8.152, 0.624, 15.28], [2.978, 0.383, 23.299], [6.468, 4.265, 24.78], [1.235, 9.468, 22.816], [6.592, 0.963, 17.388], [4.725, 2.971, 24.405], [6.525, 0.065, 21.178], [9.912, 0.086, 21.062], [4.743, 9.225, 20.7], [8.219, 4.219, 22.822], [6.482, 7.073, 24.831], [1.225, 4.218, 22.82], [6.436, 6.621, 19.476], [9.97, 4.265, 24.776], [2.974, 4.268, 24.777], [2.98, 8.084, 20.792], [8.592, 3.293, 13.709], [0.414, 4.581, 12.727], [5.493, 1.388, 14.668], [7.957, 10.113, 19.066], [6.653, 6.379, 17.153], [4.297, 10.21, 16.402], [8.798, 4.581, 16.167], [6.11, 3.62, 16.588], [7.681, 4.714, 18.896], [2.615, 4.966, 17.27], [-0.262, 6.768, 19.913], [8.271, 10.484, 17.209], [8.28, 2.247, 19.335], [6.266, 9.219, 14.689], [6.769, 0.247, 14.22], [9.914, 0.284, 12.42], [4.839, 7.836, 19.179], [3.023, 7.679, 17.331], [2.393, 4.404, 15.688], [8.981, 5.968, 13.983], [8.489, 8.898, 16.705], [2.27, 7.356, 12.3], [5.277, 5.692, 11.477], [4.414, 5.929, 12.967], [7.32, 4.769, 17.116], [3.013, 1.72, 17.394], [1.321, 0.157, 19.256], [3.169, 8.903, 16.052], [7.327, 0.073, 12.443], [9.692, 4.455, 14.236]]}, "run_times": ["melt and quench of 2 cells with the learned potential PET-MAD, 64 runs (174 atoms): 3,781 to 7,024 s each on 4 vCPUs (AMD EPYC, Intel Xeon).", "r²SCAN relaxation, 128 runs (174 atoms): 132 to 1,080 s each on 16 vCPUs (AMD EPYC, Intel Xeon).", "HSE06 single point, 3 runs (174 atoms): 662 to 1,084 s each on 16 vCPUs (AMD EPYC, Intel Xeon)."]}